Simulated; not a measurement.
{"formula": "RuAlSi", "space_group": "P-1", "property": "Mössbauer parameters", "of": {"nucleus": "99Ru"}, "method": {"name": "r²SCAN", "program": "dft", "known_error": "In our tests its isomer shifts missed 11 measured ones by 0.06 mm/s on average, of a range of 1.9."}, "notes": ["The parameters are for atoms at rest. Velocities are for the γ ray of 89.4 keV. The coupling is eQVzz, for the excited level's tabulated quadrupole moment Q of +231 mb (Stone, IAEA, INDC(NDS)-0833, 2021).", "The isomer shift is against Ru metal, from the density at the nucleus by a straight line that is fitted to the measured shifts of 11 sites. Four of those are complex ions, which we calculated in salts of our own choice. We haven't compared this nucleus's calculated couplings with measured ones."], "values": {"sites": {"Ru": {"isomer_shift_mm_per_s": -0.44, "quadrupole_coupling_mm_per_s": 0.39, "Vzz_1e21_V_per_m2": 5.09, "asymmetry": 0.29, "Vzz_axis": "at 43° to its shortest bond (to Si)"}}}, "structure": {"cell": {"a": 4.481, "b": 4.5, "c": 4.554, "alpha": 94.29, "beta": 94.62, "gamma": 119.48}, "sites": [["Ru", "2i", 0.2228, 0.2159, 0.2737], ["Al", "2i", 0.1148, 0.4443, 0.7608], ["Si", "2i", 0.4322, 0.1142, 0.7583]], "relaxed_in": "r²SCAN", "starting_structure": "a calculated one from the Alexandria database"}, "ground_state": {"method": "r²SCAN", "program": "dft", "energy_above_hull_meV_per_atom": 101, "magnetic_order": "none"}, "notes_on_the_results": {"notes": ["By Löwdin's projections, Ru's d orbitals hold 7.58 electrons, and dxy + dx²−y² − (dxz + dyz)/2 − dz² is +0.10, with z along the axis of Vzz. These counts move charge from anions to cations, so they compare only between sites with like neighbours, and to about 0.03 electron. A positive imbalance makes Vzz more positive, but uneven p orbitals, which aren't counted, often outweigh it."]}, "run_times": {"this_property": ["r²SCAN single point with electric field gradients, 2 runs (6 atoms): 14 s (2,688 k-points) and 20 s (5,400 k-points) on 16 vCPUs (AMD EPYC).", "r²SCAN single point (6 atoms, 11×11×11 k-mesh): 9 s on 16 vCPUs (AMD EPYC).", "Together these used 11 vCPU-minutes."]}}